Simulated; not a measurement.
{"material": "amorphous Sb₂₃Si₁₅Se₅₄S₈", "family": "infrared chalcogenide glasses", "design": {"base": "Se", "second": "Sb", "second_percent": 23, "third": "Si", "third_percent": 15, "fourth": "S", "fourth_percent": 8}, "nominal_atomic_percent": {"S": 8.0, "Sb": 23.0, "Se": 54.0, "Si": 15.0}, "method": "One cell of this glass, which learned potentials quenched from the melt and DFT then relaxed. One cell's values scatter about the glass's. The melts were cooled under a load, which was chosen to bring six trial glasses near their measured densities. So fast a quench leaves more disorder than a real glass has, and the composition may really crystallise or unmix. VASP then calculated the cells in r²SCAN+rVV10 at one k-point, without spin. A cell counts as relaxed if no force is over 0.15 eV/Å. A learned potential proposes how the ions follow a strain or a field, and directions in which it slides are pinned. That can leave one cell's modulus a fifth too high. The moduli are Voigt's averages, an upper bound. Neighbours are counted within 0.4 Å of the sum of their covalent radii but not across four-membered rings, and their means are over the atoms. The mean bond length averages each kind of bond's median. The formation energy is from the elements' crystals and molecules, whose runs had their own cutoff and k-meshes, with no correction. The electrons' responses are plain r²SCAN's. The spectrum is of independent electrons on a finer mesh, with the empty bands raised by HSE06's shift. Tauc's line is fitted where α is 100,000 to 400,000 per cm. The index is at 1550 nm, from that spectrum alone. The index leaves out the defects' absorption, below the Tauc gap or under 0.25 eV in r²SCAN. A nearly gapless cell's index can be a fifth from the others'.", "check_against_measurements": {"summary": "Against measurements on chalcogenide films and glasses, this method's mean error, and its root-mean-square error in a change, were: density 3% low and 4% (32 cases, and 1 with no value); Young's modulus 14% low and 20% (32 cases); index 7% high and 11% (18 cases); dielectric constant κ 4% high and 24% (8 cases, and 2 with no value); Tauc gap 22% low and 29% (27 cases). Over amorphous materials of all sorts, they were 1% high and 2% for 50 bond lengths, and 1% high and 13% for 53 coordination numbers. Between like materials the Tauc gap did no better than predicting no change. There were too few cases to judge dielectric constant κ. No formation energy or thermal conductivity was compared.", "properties": {"density": {"bar": "met", "least_change_taken_as_resolved": "10%"}, "Young's modulus": {"bar": "missed, with an error in a change of 20%, against a bar of 13% and 44% for predicting no change", "least_change_taken_as_resolved": "22%"}, "refractive index": {"bar": "missed, with an error in a change of 11%, against a bar of 3.5% and 22% for predicting no change", "least_change_taken_as_resolved": "13%"}, "mean bond length": {"bar": "missed, with an error in a change of 2.7% among films, against a bar of 2% and 22% for predicting no change", "least_change_taken_as_resolved": "4%"}, "mean coordination number": {"bar": "missed, with an error in a change of 13% (15% among films), against a bar of 10% and 69% for predicting no change", "least_change_taken_as_resolved": "17%"}}, "failed": {"Tauc gap, between like materials": "an error in a change of 29%, against a bar of 9% and 24% for predicting no change"}}, "atoms_in_the_cell": {"S": 8, "Sb": 22, "Se": 53, "Si": 15}, "density_g_per_cm3": 4.18, "youngs_modulus_gpa": 12.978, "mean_coordination": 2.633, "mean_bond_length_angstrom": 2.459, "formation_energy_ev_per_atom": -0.311, "static_dielectric_constant": 14.01, "refractive_index": 2.643, "tauc_gap_ev": 1.684, "bulk_modulus_gpa": 12.28, "shear_modulus_gpa": 4.902, "electronic_dielectric_constant": 6.81, "hse06_gap_between_levels_at_gamma_ev": 1.714, "failures": [], "structure_from_the_learned_potential": {"cubic_cell_side_angstrom": 14.422, "positions_angstrom": {"S": [[6.786, 2.583, 12.274], [0.077, 12.747, 8.851], [12.609, 3.35, 8.79], [7.551, 12.015, 10.195], [12.146, 7.925, 11.664], [12.849, 4.632, 1.862], [7.124, 3.046, 4.95], [13.06, 9.528, 6.308]], "Sb": [[6.222, 5.318, 5.439], [3.015, 3.201, 3.49], [9.939, 7.938, 5.941], [13.878, 1.969, 3.957], [11.0, 0.754, 5.95], [7.202, 0.937, 2.109], [2.535, 8.311, 10.096], [3.798, 13.693, 12.063], [13.427, 8.024, 8.351], [9.15, 11.828, 8.218], [5.962, 11.647, 1.082], [4.524, 1.903, 9.687], [0.31, 12.569, 6.371], [12.042, 6.416, 13.709], [3.441, 10.098, 4.164], [14.294, 2.988, 0.653], [7.518, 10.535, 6.156], [2.387, 11.494, 0.201], [10.727, 11.28, 12.82], [0.173, 5.78, 3.18], [12.626, 10.22, 1.773], [9.478, 6.765, 2.403]], "Se": [[11.28, 12.465, 5.897], [11.91, 11.703, 10.539], [4.908, 0.388, 4.563], [11.209, 6.541, 7.935], [3.706, 3.979, 11.002], [9.277, 3.622, 8.249], [5.016, 2.05, 1.113], [5.795, 8.97, 9.131], [5.892, 5.582, 2.883], [0.894, 3.933, 5.039], [12.222, 1.474, 0.213], [4.008, 7.49, 12.091], [4.284, 8.845, 1.786], [8.54, 2.892, 0.957], [13.649, 0.827, 6.295], [10.883, 0.526, 3.337], [8.822, 5.692, 5.349], [10.359, 11.379, 2.326], [7.859, 8.779, 2.911], [10.174, 13.841, 12.83], [10.476, 3.112, 11.83], [7.488, 8.887, 12.23], [14.421, 7.384, 14.216], [11.59, 3.717, 5.211], [7.314, 13.661, 0.14], [7.718, 12.42, 4.301], [10.325, 0.398, 9.221], [6.964, 5.688, 10.353], [2.516, 13.985, 6.734], [14.107, 3.87, 12.603], [1.507, 13.475, 13.227], [7.104, 0.344, 7.325], [2.097, 10.289, 6.78], [13.093, 11.264, 13.874], [3.799, 12.811, 1.986], [5.776, 5.336, 13.937], [9.495, 9.358, 9.066], [4.613, 11.267, 13.149], [1.75, 0.978, 3.052], [13.363, 0.698, 11.134], [4.899, 8.18, 5.266], [13.734, 12.421, 3.039], [0.761, 6.856, 6.859], [0.961, 9.867, 11.494], [2.051, 1.144, 10.085], [0.757, 6.43, 10.562], [4.334, 3.03, 7.287], [2.209, 4.994, 1.733], [3.559, 12.232, 9.939], [1.159, 8.879, 3.611], [11.461, 7.581, 3.896], [5.198, 11.635, 6.716], [10.527, 8.22, 0.424]], "Si": [[11.297, 4.226, 7.334], [11.468, 13.87, 10.983], [5.783, 4.422, 11.832], [10.769, 2.612, 9.637], [11.58, 12.781, 3.635], [6.574, 3.231, 14.326], [14.241, 7.965, 12.015], [12.497, 2.259, 12.538], [5.755, 7.839, 3.159], [0.615, 8.898, 5.814], [6.228, 13.366, 5.721], [5.849, 1.82, 6.104], [5.99, 7.662, 10.995], [7.604, 9.925, 10.206], [2.03, 13.586, 8.904]]}}, "structure_relaxed_by_dft": {"cubic_cell_side_angstrom": 14.416, "positions_angstrom": {"S": [[6.703, 2.528, 12.343], [0.023, 12.589, 8.903], [12.581, 3.267, 8.813], [7.439, 11.924, 9.977], [12.214, 7.731, 11.618], [13.183, 4.443, 2.008], [7.121, 2.988, 5.095], [13.128, 9.478, 6.273]], "Sb": [[6.234, 5.373, 5.517], [2.856, 3.217, 3.868], [10.123, 7.961, 5.792], [13.514, 2.038, 4.116], [10.746, 0.287, 5.891], [7.044, 1.035, 2.24], [2.601, 8.455, 10.043], [3.962, 13.454, 12.236], [13.542, 7.993, 8.357], [9.177, 11.926, 8.177], [5.863, 11.662, 1.038], [4.332, 1.826, 9.768], [0.314, 12.466, 6.433], [12.16, 6.274, 13.663], [3.556, 9.991, 3.922], [0.425, 3.179, 0.557], [7.681, 10.673, 5.942], [2.034, 11.031, 0.165], [10.507, 11.558, 13.408], [0.061, 5.736, 3.676], [13.724, 10.755, 1.374], [9.551, 6.617, 2.275]], "Se": [[11.162, 12.142, 5.428], [11.306, 11.825, 10.691], [4.732, 0.425, 4.601], [11.331, 6.551, 7.865], [3.59, 3.921, 11.119], [9.281, 3.77, 8.359], [4.919, 2.254, 1.26], [5.901, 8.789, 8.923], [6.005, 5.447, 2.934], [0.694, 3.739, 5.424], [12.85, 1.508, 0.252], [4.092, 7.625, 12.023], [4.432, 8.684, 1.728], [8.483, 2.881, 1.001], [13.33, 0.663, 6.371], [10.688, 0.584, 3.287], [8.844, 5.742, 5.411], [10.322, 11.409, 1.895], [7.985, 8.666, 2.683], [10.155, 14.153, 13.251], [10.651, 3.263, 12.009], [7.696, 8.735, 11.979], [0.124, 7.38, 14.165], [11.466, 3.759, 5.21], [6.915, 13.852, 0.173], [7.676, 12.669, 4.234], [9.947, 0.593, 9.547], [6.85, 5.525, 10.274], [2.398, 14.015, 6.826], [14.308, 3.899, 12.393], [1.636, 13.28, 13.386], [6.829, 0.269, 7.437], [2.149, 10.357, 6.725], [13.086, 11.602, 13.459], [3.357, 12.263, 2.111], [5.779, 5.376, 13.914], [9.588, 9.416, 8.832], [5.023, 11.203, 13.035], [1.478, 1.323, 2.793], [13.199, 0.622, 11.102], [5.269, 8.147, 5.25], [13.691, 12.977, 2.785], [0.967, 6.914, 6.882], [0.884, 9.888, 11.404], [1.864, 1.121, 10.153], [0.893, 6.474, 10.457], [4.262, 3.063, 7.395], [2.363, 5.379, 2.515], [3.556, 12.217, 9.928], [1.164, 8.833, 3.566], [11.533, 7.608, 3.682], [5.255, 11.481, 6.558], [10.467, 7.958, 0.222]], "Si": [[11.307, 4.208, 7.385], [11.161, 13.982, 11.215], [5.702, 4.357, 11.86], [10.727, 2.715, 9.783], [11.448, 12.804, 3.198], [6.521, 3.255, 14.372], [14.299, 7.911, 11.97], [12.716, 2.316, 12.542], [5.938, 7.71, 3.121], [0.708, 8.925, 5.789], [6.095, 13.378, 5.693], [5.744, 1.836, 6.171], [6.048, 7.59, 10.859], [7.662, 9.834, 9.99], [1.929, 13.546, 9.003]]}}, "run_times": ["melt and quench on a learned NEP in LAMMPS, and an anneal on PET-MAD-S 1.6, 6 runs (98 to 102 atoms): 1,489 to 1,732 s each on 4 vCPUs (AMD EPYC).", "r²SCAN+rVV10 relaxation in VASP, 6 runs (98 to 102 atoms): 1,494 to 3,577 s each on 16 vCPUs (AMD EPYC).", "r²SCAN response to a field in VASP, 4 runs (98 to 102 atoms): 1,871 to 2,769 s each on 16 vCPUs (AMD EPYC).", "r²SCAN+rVV10 force constants in VASP, 4 runs (98 to 102 atoms): 557 to 1,052 s each on 16 vCPUs (AMD EPYC).", "r²SCAN+rVV10 elastic constants in VASP, 6 runs (98 to 102 atoms): 995 to 1,427 s each on 16 vCPUs (AMD EPYC).", "HSE06 levels in VASP, 4 runs (98 to 102 atoms): 200 to 344 s each on 16 vCPUs (AMD EPYC, Intel Xeon).", "r²SCAN optical spectrum in VASP, 4 runs (98 to 102 atoms): 370 to 1,138 s each on 16 vCPUs (AMD EPYC, Intel Xeon)."]}